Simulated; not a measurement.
{"material": "NiGa on ZnO(0001)", "family": "contacts to zinc oxide and gallium oxide", "design": {"semiconductor": "ZnO", "face": "(0001)", "contact": "NiGa"}, "name": "NiGa on ZnO(0001)", "semiconductor": "ZnO", "semiconductor_face": "(0001)", "contact": "NiGa", "contact_structure": "CsCl type", "contact_space_group": "Pm-3m", "spin": "none, so any magnetic order is left out", "terminating_element": null, "segregated_element": null, "method": "Periodic cells of alternating semiconductor and contact, each with two interfaces and its own orientation of the contact, which takes the strain. The learned potential PET-MAD chose each cell's endings and arrangement. Our DFT code then relaxed all but the semiconductor's middle in r²SCAN (PAW, 480 eV). A barrier joins r²SCAN's Fermi level to the bulk's HSE06 band edges through the electrostatic potential in that middle, with spin–orbit coupling in the valence edge. It is the named face's, and the interface energy is the mean of that face's and the opposite one's. The interface energy is against the bulk semiconductor and the strained contact, whose strain energy is the learned potential's, at the chemical potentials given, which are in the middle of any range that is left free, and against the pure element for any added atoms. That with no reservoir has each cell at the potentials that favour it least, of those that the two crystals allow. A relaxation has settled once its forces are under 0.12 eV/Å and the next step promises under 0.03 eV, or once they are under 0.35 eV/Å and two steps have gained under 0.03 eV.", "check_against_measurements": {"summary": "This method failed its comparison with measurements on such contacts. Against published electron barriers of 28 contacts on ZnO and β-Ga₂O₃, it was 0.57 eV off (root mean square), and 0.28 eV too low on average. The difference between two contacts was 0.75 eV off, which is worse than the 0.25 eV of predicting none, as it makes barriers vary with the metal far more than measured ones do. Compounds and interface energies are unchecked. That comparison came before the search was made to favour stoichiometric faces, and a rerun of most of its cases was still worse than predicting none. The calculated gaps of ZnO and β-Ga₂O₃ are only 2.50 and 4.19 eV, against a measured 3.35 (as quoted in Allen's thesis, University of Canterbury, 2008) and 4.88 (as quoted by Mock et al., Physical Review B 96, 245205, 2017), so hole barriers are probably too low. So these values are this method's, and aren't known to be a real contact's.", "properties": {}}, "notes": ["on this polar face the barrier is rough, as the potential's slope in the semiconductor's middle is followed in a straight line to the face", "every interface is clean and at 0 K; the search lets the outer 3 to 4 Å of each crystal mix, which for a reactive metal can take up most or all of the contact, as that may be only 11 Å thick", "the search is short and can miss the lowest arrangement, and the barriers have no image lowering or band bending", "the k-mesh is shifted to leave out the zone's centre, so states at a band's very edge aren't sampled; a negative barrier means that the Fermi level lies in the band, and its size is rough", "VASP supplied the band edges' small steps from the k-mesh to the true extrema, and the spin–orbit shift", "in choosing the cells, any more or less O than a stoichiometric face has was priced at whichever end of the semiconductor's range of chemical potentials favours it least", "the search could add or remove outer atoms, so the element that meets the contact needn't be the one that usually ends this face"], "caution": "Some of these results are doubtful; see the notes after them.", "electron_barrier_eV": 0.41, "hole_barrier_eV": 2.09, "hse06_band_gap_eV": 2.5, "interface_energy_J_per_m2": 1.12, "interface_energy_with_no_reservoir_J_per_m2": 1.31, "values_are": "means over the cells", "cells_without_a_result": 0, "barrier_standard_error_eV": 0.16, "barrier_standard_error_is": "from the 0.27 eV by which such a contact's cells usually scatter", "chemical_potentials_against_the_elements_eV": {"Zn": -1.64, "O": -1.64, "Ni": -0.36, "Ga": -0.36}, "cells": [{"contact_face": "(100)", "contact_strains_percent": [-1.5, -2.5], "area_angstrom2": 63.6, "formula": "Ga39Ni34O63Zn63", "electron_barrier_eV": 0.31, "hole_barrier_eV": 2.19, "interface_energy_J_per_m2": 1.01, "rough_electron_barrier_at_the_opposite_face_eV": -0.56, "k_mesh": [6, 2, 1], "largest_force_eV_per_angstrom": 0.063, "relaxation_settled": true, "thickest_mixed_layer_angstrom": 0.0, "contact_atoms": 73, "contact_atoms_over_3.6_angstrom_from_the_semiconductors": 56, "structure_from_the_learned_potential": {"lattice_angstrom": [[0.0, 5.61, 0.0], [-11.336, -2.805, 0.0], [3.633, -1.346, 38.003]], "species": ["Ga", "Ga", "Ga", "Ga", "Ga", "Ga", "Ga", "Ga", "Ni", "Ni", "Ni", "Ni", "Ni", "Ni", "Ni", "Ni", "Ga", "Ga", "Ga", "Ga", "Ga", "Ga", "Ga", "O", "O", "O", "O", "O", "O", "O", "Zn", "Zn", "Zn", "Zn", "Zn", "Zn", "Zn", "O", "O", "O", "O", "O", "O", "O", "Zn", "Zn", "Zn", "Zn", "Zn", "Zn", "Zn", "O", "O", "O", "O", "O", "O", "O", "Zn", "Zn", "Zn", "Zn", "Zn", "Zn", "Zn", "O", "O", "O", "O", "O", "O", "O", "Zn", "Zn", "Zn", "Zn", "Zn", "Zn", "Zn", "O", "O", "O", "O", "O", "O", "O", "Zn", "Zn", "Zn", "Zn", "Zn", "Zn", "Zn", "O", "O", "O", "O", "O", "O", "O", "Zn", "Zn", "Zn", "Zn", "Zn", "Zn", "Zn", "O", "O", "O", "O", "O", "O", "O", "Zn", "Zn", "Zn", "Zn", "Zn", "Zn", "Zn", "O", "O", "O", "O", "O", "O", "O", "Zn", "Zn", "Zn", "Zn", "Zn", "Zn", "Zn", "O", "O", "O", "Zn", "O", "O", "O", "O", "Zn", "Zn", "Zn", "Zn", "Zn", "Zn", "Ni", "Ni", "Ga", "Ga", "Ga", "Ga", "Ga", "Ga", "Ga", "Ga", "Ni", "Ni", "Ni", "Ni", "Ni", "Ni", "Ni", "Ni", "Ga", "Ga", "Ga", "Ga", "Ga", "Ga", "Ga", "Ga", "Ni", "Ni", "Ni", "Ni", "Ni", "Ni", "Ni", "Ni", "Ga", "Ga", "Ga", "Ga", "Ga", "Ga", "Ga", "Ga", "Ni", "Ni", "Ni", "Ni", "Ni", "Ni", "Ni", "Ni"], "cartesian_positions_angstrom": [[-6.472, 0.034, -15.76], [-3.59, 0.034, -15.672], [-9.353, 0.035, -15.684], [-9.326, 2.834, -15.652], [-3.617, 2.835, -15.64], [-0.797, 0.03, -15.581], [-0.806, 2.839, -15.58], [-6.473, 2.833, -15.611], [-5.076, 4.297, -14.24], [-7.874, -1.313, -14.244], [-5.078, 1.375, -14.222], [-7.873, 1.374, -14.228], [-2.264, 1.445, -14.042], [-10.679, 1.446, -14.042], [-10.669, -1.379, -14.045], [-2.276, 4.231, -14.04], [-6.477, 0.01, -12.789], [-8.875, 2.85, -12.724], [-4.07, 2.851, -12.722], [-9.312, 0.041, -12.707], [-3.637, 0.043, -12.705], [-0.675, 0.046, -12.675], [-0.935, 2.85, -12.674], [-8.228, 2.809, -10.852], [-4.721, 2.81, -10.849], [-6.476, 0.008, -10.847], [-0.143, -0.002, -10.768], [-1.471, 2.803, -10.766], [-3.318, 0.001, -10.775], [-9.633, 0.0, -10.775], [-6.476, 1.932, -10.292], [-9.824, 1.859, -10.106], [-3.128, 1.859, -10.103], [-4.907, -0.967, -10.097], [-8.045, -0.968, -10.096], [-1.722, 4.637, -10.064], [-11.23, -0.973, -10.061], [-6.475, 1.891, -8.307], [-9.729, 1.87, -8.17], [-3.221, 1.869, -8.167], [-4.872, -0.934, -8.167], [-8.079, -0.934, -8.166], [-1.639, 4.667, -8.132], [-11.311, -0.943, -8.13], [-8.08, 2.791, -7.532], [-4.872, 2.791, -7.532], [-6.476, 0.049, -7.526], [-9.692, 0.002, -7.482], [-3.26, 0.002, -7.482], [-0.01, 5.597, -7.476], [-1.606, 2.793, -7.476], [-9.708, 0.003, -5.538], [-6.477, 0.013, -5.573], [-8.09, 2.804, -5.576], [-3.247, 0.002, -5.538], [-4.865, 2.804, -5.576], [0.001, -0.002, -5.533], [-1.62, 2.804, -5.533], [0.005, 1.872, -4.884], [-8.086, -0.94, -4.894], [-9.706, 1.875, -4.887], [-4.87, -0.94, -4.894], [-6.478, 1.872, -4.887], [-1.625, 4.676, -4.884], [-3.249, 1.874, -4.887], [0.0, 1.87, -2.929], [-8.097, -0.935, -2.929], [-9.716, 1.87, -2.929], [-4.858, -0.935, -2.929], [-6.478, 1.87, -2.929], [-1.619, 4.675, -2.929], [-3.239, 1.87, -2.929], [-9.716, 0.0, -2.296], [-6.478, 0.0, -2.296], [-8.097, 2.805, -2.296], [-3.239, 0.0, -2.296], [-4.858, 2.805, -2.296], [0.0, 0.0, -2.296], [-1.619, 2.805, -2.296], [-9.716, 0.0, -0.316], [-6.478, 0.0, -0.316], [-8.097, 2.805, -0.316], [-3.239, 0.0, -0.316], [-4.858, 2.805, -0.316], [0.0, 0.0, -0.316], [-1.619, 2.805, -0.316], [0.0, 1.87, 0.316], [-8.097, -0.935, 0.316], [-9.716, 1.87, 0.316], [-4.858, -0.935, 0.316], [-6.478, 1.87, 0.316], [-1.619, 4.675, 0.316], [-3.239, 1.87, 0.316], [0.0, 1.87, 2.296], [-8.097, -0.935, 2.296], [-9.716, 1.87, 2.296], [-4.858, -0.935, 2.296], [-6.478, 1.87, 2.296], [-1.619, 4.675, 2.296], [-3.239, 1.87, 2.296], [-9.716, 0.0, 2.929], [-6.478, 0.0, 2.929], [-8.097, 2.805, 2.929], [-3.239, 0.0, 2.929], [-4.858, 2.805, 2.929], [0.0, 0.0, 2.929], [-1.619, 2.805, 2.929], [-9.718, -0.003, 4.918], [-6.48, -0.001, 4.91], [-8.094, 2.805, 4.912], [-3.243, -0.001, 4.911], [-4.858, 2.804, 4.91], [-0.0, -0.002, 4.923], [-1.619, 2.802, 4.918], [-0.001, 1.87, 5.528], [-8.093, -0.938, 5.525], [-9.707, 1.868, 5.518], [-4.864, -0.939, 5.523], [-6.474, 1.866, 5.523], [-1.63, 4.674, 5.517], [-3.245, 1.866, 5.523], [-4.869, -0.943, 7.504], [-6.468, 1.861, 7.505], [-3.245, 1.863, 7.517], [-8.093, -0.943, 7.518], [-9.692, 1.87, 7.518], [-1.644, 4.676, 7.518], [-0.0, 1.874, 7.539], [-9.697, 0.001, 8.094], [-1.641, 2.806, 8.091], [-0.0, 5.584, 8.059], [-6.475, -0.0, 8.135], [-4.864, 2.805, 8.134], [-3.274, -0.002, 8.13], [-8.064, 2.802, 8.132], [-11.337, 2.74, 10.058], [-6.488, 0.006, 10.108], [-4.856, 2.812, 10.106], [-0.004, 1.768, 10.617], [-3.305, 0.004, 10.12], [-8.037, 2.808, 10.123], [-1.643, 2.802, 10.117], [-9.7, -0.003, 10.123], [-1.673, 4.758, 10.752], [-9.668, 1.953, 10.758], [-8.026, -0.953, 10.83], [-3.318, 1.853, 10.827], [-6.435, 1.849, 10.868], [-4.907, -0.955, 10.868], [-1.456, 2.87, 12.25], [-9.893, 0.065, 12.257], [-5.65, -1.315, 13.317], [-5.684, 1.491, 13.315], [-2.918, 4.319, 13.38], [-8.427, 1.512, 13.386], [-2.927, 1.437, 13.4], [-8.421, -1.369, 13.406], [-0.012, 4.355, 13.424], [-0.012, 1.379, 13.421], [-1.477, 2.879, 14.905], [-9.896, 0.075, 14.903], [-7.07, 2.901, 14.921], [-4.258, 0.097, 14.927], [-7.02, 0.087, 14.946], [-4.305, 2.891, 14.95], [-1.451, 0.089, 14.982], [-9.927, 2.893, 14.981], [-0.019, 4.26, 16.375], [-0.02, 1.517, 16.386], [-8.496, 1.474, 16.372], [-2.849, 4.278, 16.408], [-8.498, -1.301, 16.38], [-2.848, 1.505, 16.418], [-5.664, 1.49, 16.414], [-5.66, -1.314, 16.413], [-1.412, 0.083, 17.885], [-4.244, 0.088, 17.913], [-7.096, 0.087, 17.882], [-9.93, 0.09, 17.881], [-1.413, 2.895, 17.931], [-4.255, 2.895, 17.925], [-7.106, 2.895, 17.867], [-9.934, 2.888, 17.838], [0.021, 4.301, 19.386], [-2.829, 4.299, 19.398], [-5.698, -1.315, 19.384], [-8.517, -1.32, 19.358], [0.027, 1.483, 19.377], [-2.828, 1.487, 19.4], [-5.704, 1.492, 19.378], [-8.518, 1.496, 19.358], [-1.383, 0.106, 20.87], [-4.287, 0.106, 20.86], [-7.138, 0.091, 20.874], [-9.883, 0.085, 20.891], [-1.382, 2.875, 20.872], [-4.289, 2.876, 20.858], [-7.14, 2.891, 20.885], [-9.882, 2.897, 20.894]]}, "structure_relaxed_in_r2scan": {"lattice_angstrom": [[0.0, 5.61, 0.0], [-11.336, -2.805, 0.0], [3.635, -1.344, 38.035]], "species": ["Ga", "Ga", "Ga", "Ga", "Ga", "Ga", "Ga", "Ga", "Ni", "Ni", "Ni", "Ni", "Ni", "Ni", "Ni", "Ni", "Ga", "Ga", "Ga", "Ga", "Ga", "Ga", "Ga", "O", "O", "O", "O", "O", "O", "O", "Zn", "Zn", "Zn", "Zn", "Zn", "Zn", "Zn", "O", "O", "O", "O", "O", "O", "O", "Zn", "Zn", "Zn", "Zn", "Zn", "Zn", "Zn", "O", "O", "O", "O", "O", "O", "O", "Zn", "Zn", "Zn", "Zn", "Zn", "Zn", "Zn", "O", "O", "O", "O", "O", "O", "O", "Zn", "Zn", "Zn", "Zn", "Zn", "Zn", "Zn", "O", "O", "O", "O", "O", "O", "O", "Zn", "Zn", "Zn", "Zn", "Zn", "Zn", "Zn", "O", "O", "O", "O", "O", "O", "O", "Zn", "Zn", "Zn", "Zn", "Zn", "Zn", "Zn", "O", "O", "O", "O", "O", "O", "O", "Zn", "Zn", "Zn", "Zn", "Zn", "Zn", "Zn", "O", "O", "O", "O", "O", "O", "O", "Zn", "Zn", "Zn", "Zn", "Zn", "Zn", "Zn", "O", "O", "O", "Zn", "O", "O", "O", "O", "Zn", "Zn", "Zn", "Zn", "Zn", "Zn", "Ni", "Ni", "Ga", "Ga", "Ga", "Ga", "Ga", "Ga", "Ga", "Ga", "Ni", "Ni", "Ni", "Ni", "Ni", "Ni", "Ni", "Ni", "Ga", "Ga", "Ga", "Ga", "Ga", "Ga", "Ga", "Ga", "Ni", "Ni", "Ni", "Ni", "Ni", "Ni", "Ni", "Ni", "Ga", "Ga", "Ga", "Ga", "Ga", "Ga", "Ga", "Ga", "Ni", "Ni", "Ni", "Ni", "Ni", "Ni", "Ni", "Ni"], "cartesian_positions_angstrom": [[-6.476, 0.033, -15.782], [-3.59, 0.039, -15.679], [-9.362, 0.038, -15.69], [-9.34, 2.834, -15.66], [-3.608, 2.833, -15.647], [-0.802, 0.032, -15.58], [-0.802, 2.842, -15.577], [-6.477, 2.834, -15.616], [-5.084, 4.306, -14.249], [-7.87, -1.303, -14.25], [-5.095, 1.365, -14.229], [-7.861, 1.362, -14.232], [-2.291, 1.448, -14.039], [-10.653, 1.449, -14.041], [-10.653, -1.379, -14.047], [-2.288, 4.234, -14.047], [-6.474, 0.004, -12.784], [-8.867, 2.844, -12.735], [-4.086, 2.844, -12.733], [-9.314, 0.034, -12.701], [-3.635, 0.038, -12.7], [-0.67, 0.044, -12.69], [-0.938, 2.845, -12.691], [-8.234, 2.81, -10.853], [-4.716, 2.81, -10.85], [-6.476, 0.001, -10.844], [-0.152, 0.002, -10.768], [-1.464, 2.808, -10.769], [-3.326, 0.002, -10.766], [-9.626, 0.003, -10.767], [-6.476, 1.93, -10.303], [-9.83, 1.862, -10.106], [-3.121, 1.861, -10.105], [-4.907, -0.97, -10.09], [-8.046, -0.97, -10.09], [-1.724, 4.638, -10.065], [-11.229, -0.971, -10.065], [-6.476, 1.889, -8.306], [-9.735, 1.869, -8.164], [-3.218, 1.869, -8.163], [-4.874, -0.936, -8.154], [-8.08, -0.936, -8.155], [-1.644, 4.667, -8.127], [-11.31, -0.943, -8.127], [-8.081, 2.788, -7.538], [-4.872, 2.788, -7.538], [-6.477, 0.05, -7.529], [-9.692, 0.003, -7.485], [-3.261, 0.003, -7.485], [-0.014, 5.598, -7.481], [-1.604, 2.794, -7.48], [-9.708, 0.001, -5.531], [-6.478, 0.012, -5.566], [-8.09, 2.802, -5.572], [-3.247, 0.001, -5.531], [-4.865, 2.802, -5.572], [-0.0, -0.003, -5.527], [-1.619, 2.802, -5.527], [0.006, 1.87, -4.892], [-8.085, -0.94, -4.903], [-9.706, 1.874, -4.896], [-4.87, -0.941, -4.903], [-6.478, 1.873, -4.895], [-1.625, 4.675, -4.892], [-3.249, 1.874, -4.896], [0.0, 1.87, -2.929], [-8.097, -0.935, -2.929], [-9.716, 1.87, -2.929], [-4.858, -0.935, -2.929], [-6.478, 1.87, -2.929], [-1.619, 4.675, -2.929], [-3.239, 1.87, -2.929], [-9.716, 0.0, -2.296], [-6.478, 0.0, -2.296], [-8.097, 2.805, -2.296], [-3.239, 0.0, -2.296], [-4.858, 2.805, -2.296], [0.0, 0.0, -2.296], [-1.619, 2.805, -2.296], [-9.716, 0.0, -0.316], [-6.478, 0.0, -0.316], [-8.097, 2.805, -0.316], [-3.239, 0.0, -0.316], [-4.858, 2.805, -0.316], [0.0, 0.0, -0.316], [-1.619, 2.805, -0.316], [0.0, 1.87, 0.316], [-8.097, -0.935, 0.316], [-9.716, 1.87, 0.316], [-4.858, -0.935, 0.316], [-6.478, 1.87, 0.316], [-1.619, 4.675, 0.316], [-3.239, 1.87, 0.316], [0.0, 1.87, 2.296], [-8.097, -0.935, 2.296], [-9.716, 1.87, 2.296], [-4.858, -0.935, 2.296], [-6.478, 1.87, 2.296], [-1.619, 4.675, 2.296], [-3.239, 1.87, 2.296], [-9.716, 0.0, 2.929], [-6.478, 0.0, 2.929], [-8.097, 2.805, 2.929], [-3.239, 0.0, 2.929], [-4.858, 2.805, 2.929], [0.0, 0.0, 2.929], [-1.619, 2.805, 2.929], [-9.716, -0.005, 4.907], [-6.48, -0.004, 4.899], [-8.093, 2.802, 4.901], [-3.245, -0.004, 4.9], [-4.858, 2.801, 4.899], [-0.0, -0.005, 4.912], [-1.621, 2.799, 4.907], [-0.0, 1.869, 5.53], [-8.092, -0.941, 5.531], [-9.706, 1.867, 5.525], [-4.865, -0.941, 5.53], [-6.474, 1.864, 5.531], [-1.631, 4.672, 5.523], [-3.246, 1.864, 5.529], [-4.873, -0.95, 7.499], [-6.467, 1.854, 7.5], [-3.244, 1.857, 7.505], [-8.095, -0.95, 7.507], [-9.693, 1.864, 7.508], [-1.644, 4.671, 7.507], [0.0, 1.87, 7.522], [-9.698, -0.005, 8.112], [-1.639, 2.8, 8.105], [-0.0, 5.583, 8.069], [-6.478, -0.007, 8.153], [-4.861, 2.799, 8.152], [-3.276, -0.007, 8.144], [-8.063, 2.797, 8.149], [-11.336, 2.733, 10.053], [-6.497, -0.018, 10.113], [-4.845, 2.788, 10.112], [-0.002, 1.763, 10.644], [-3.313, -0.017, 10.121], [-8.029, 2.785, 10.126], [-1.638, 2.784, 10.104], [-9.699, -0.023, 10.112], [-1.675, 4.735, 10.745], [-9.666, 1.929, 10.757], [-8.042, -0.976, 10.85], [-3.296, 1.833, 10.84], [-6.424, 1.82, 10.882], [-4.916, -0.984, 10.882], [-1.441, 2.887, 12.28], [-9.901, 0.079, 12.289], [-5.641, -1.296, 13.327], [-5.699, 1.506, 13.326], [-2.926, 4.344, 13.367], [-8.422, 1.537, 13.386], [-2.952, 1.461, 13.4], [-8.394, -1.346, 13.411], [-0.007, 4.385, 13.411], [-0.014, 1.396, 13.442], [-1.497, 2.885, 14.896], [-9.89, 0.08, 14.901], [-7.078, 2.913, 14.94], [-4.236, 0.107, 14.943], [-7.006, 0.097, 14.96], [-4.309, 2.902, 14.958], [-1.447, 0.098, 14.988], [-9.936, 2.906, 14.992], [-0.024, 4.262, 16.37], [-0.024, 1.53, 16.39], [-8.497, 1.482, 16.371], [-2.846, 4.283, 16.412], [-8.5, -1.292, 16.381], [-2.846, 1.513, 16.423], [-5.662, 1.502, 16.42], [-5.656, -1.306, 16.42], [-1.408, 0.088, 17.876], [-4.244, 0.093, 17.905], [-7.097, 0.091, 17.884], [-9.93, 0.097, 17.882], [-1.414, 2.898, 17.938], [-4.248, 2.898, 17.932], [-7.105, 2.903, 17.866], [-9.938, 2.894, 17.833], [0.017, 4.305, 19.398], [-2.83, 4.304, 19.417], [-5.694, -1.309, 19.402], [-8.521, -1.316, 19.366], [0.024, 1.487, 19.391], [-2.829, 1.49, 19.421], [-5.702, 1.495, 19.392], [-8.517, 1.501, 19.367], [-1.372, 0.112, 20.901], [-4.292, 0.111, 20.895], [-7.146, 0.093, 20.885], [-9.876, 0.089, 20.91], [-1.368, 2.877, 20.91], [-4.304, 2.878, 20.893], [-7.15, 2.896, 20.9], [-9.874, 2.899, 20.908]]}}, {"contact_face": "(110)", "contact_strains_percent": [-0.5, -2.5], "area_angstrom2": 45.4, "formula": "Ga28Ni25O45Zn45", "electron_barrier_eV": 0.56, "hole_barrier_eV": 1.94, "interface_energy_J_per_m2": 1.08, "rough_electron_barrier_at_the_opposite_face_eV": -0.63, "k_mesh": [6, 4, 1], "largest_force_eV_per_angstrom": 0.085, "relaxation_settled": true, "thickest_mixed_layer_angstrom": 0.0, "contact_atoms": 53, "contact_atoms_over_3.6_angstrom_from_the_semiconductors": 40, "structure_from_the_learned_potential": {"lattice_angstrom": [[0.0, 5.61, 0.0], [-8.097, -2.805, 0.0], [2.37, 1.494, 38.215]], "species": ["Ga", "Ga", "Ga", "Ga", "Ni", "Ni", "Ni", "Ni", "Ni", "Ga", "Ga", "Ga", "Ga", "O", "O", "O", "O", "O", "Zn", "Zn", "Zn", "Zn", "Zn", "O", "O", "O", "O", "O", "Zn", "Zn", "Zn", "Zn", "Zn", "O", "O", "O", "O", "O", "Zn", "Zn", "Zn", "Zn", "Zn", "O", "O", "O", "O", "O", "Zn", "Zn", "Zn", "Zn", "Zn", "O", "O", "O", "O", "O", "Zn", "Zn", "Zn", "Zn", "Zn", "O", "O", "O", "O", "O", "Zn", "Zn", "Zn", "Zn", "Zn", "O", "O", "O", "O", "O", "Zn", "Zn", "Zn", "Zn", "Zn", "O", "O", "O", "O", "O", "Zn", "Zn", "Zn", "Zn", "Zn", "O", "O", "O", "O", "O", "Zn", "Zn", "Zn", "Zn", "Zn", "Ga", "Ga", "Ga", "Ga", "Ni", "Ni", "Ni", "Ni", "Ni", "Ni", "Ni", "Ni", "Ga", "Ga", "Ga", "Ga", "Ni", "Ga", "Ni", "Ga", "Ni", "Ga", "Ni", "Ga", "Ni", "Ga", "Ni", "Ga", "Ni", "Ga", "Ni", "Ga", "Ni", "Ga", "Ni", "Ga", "Ni", "Ga", "Ni", "Ga"], "cartesian_positions_angstrom": [[-4.85, 0.311, -14.79], [-4.851, 3.133, -14.789], [-0.821, 0.27, -14.65], [-0.784, 3.071, -14.651], [-6.905, 1.648, -14.539], [-2.8, 1.649, -14.53], [-2.784, 4.484, -14.551], [-6.916, -1.125, -14.552], [-4.851, 1.961, -12.752], [-7.074, 3.035, -12.649], [-2.631, 3.039, -12.643], [-6.409, 0.153, -12.625], [-3.297, 0.149, -12.623], [-7.983, -2.747, -10.926], [-1.726, 2.863, -10.921], [-4.856, 2.754, -10.789], [-6.542, 0.002, -10.707], [-3.169, 0.001, -10.704], [-0.122, 1.894, -10.179], [-1.49, 4.7, -10.178], [-4.857, -0.991, -10.152], [-6.445, 1.877, -10.037], [-3.267, 1.877, -10.037], [-1.588, 4.678, -8.226], [-0.027, 1.873, -8.228], [-4.856, -0.94, -8.194], [-6.483, 1.874, -8.116], [-3.229, 1.874, -8.116], [-6.487, -0.024, -7.524], [-3.226, -0.024, -7.524], [-0.01, 0.023, -7.493], [-1.606, 2.827, -7.494], [-4.857, 2.816, -7.473], [-6.48, -0.004, -5.568], [-3.236, -0.004, -5.567], [-4.858, 2.808, -5.529], [-0.004, 0.007, -5.549], [-1.615, 2.812, -5.549], [0.003, 1.875, -4.884], [-4.858, -0.928, -4.888], [-6.482, 1.864, -4.892], [-1.623, 4.68, -4.884], [-3.234, 1.864, -4.892], [0.0, 1.87, -2.929], [-4.858, -0.935, -2.929], [-6.478, 1.87, -2.929], [-1.619, 4.675, -2.929], [-3.239, 1.87, -2.929], [-6.478, 0.0, -2.296], [-3.239, 0.0, -2.296], [-4.858, 2.805, -2.296], [0.0, 0.0, -2.296], [-1.619, 2.805, -2.296], [-6.478, 0.0, -0.316], [-3.239, 0.0, -0.316], [-4.858, 2.805, -0.316], [0.0, 0.0, -0.316], [-1.619, 2.805, -0.316], [0.0, 1.87, 0.316], [-4.858, -0.935, 0.316], [-6.478, 1.87, 0.316], [-1.619, 4.675, 0.316], [-3.239, 1.87, 0.316], [0.0, 1.87, 2.296], [-4.858, -0.935, 2.296], [-6.478, 1.87, 2.296], [-1.619, 4.675, 2.296], [-3.239, 1.87, 2.296], [-6.478, 0.0, 2.929], [-3.239, 0.0, 2.929], [-4.858, 2.805, 2.929], [0.0, 0.0, 2.929], [-1.619, 2.805, 2.929], [-6.478, -0.001, 4.918], [-3.242, 0.0, 4.912], [-4.857, 2.809, 4.907], [-0.003, 0.004, 4.907], [-1.616, 2.805, 4.911], [-0.003, 1.866, 5.537], [-4.857, -0.939, 5.538], [-6.479, 1.877, 5.514], [-1.618, 4.675, 5.523], [-3.24, 1.872, 5.52], [-6.48, 1.891, 7.497], [-3.239, 1.877, 7.504], [-1.615, 4.677, 7.508], [-0.005, 1.859, 7.53], [-4.855, -0.945, 7.535], [-6.482, 0.024, 8.068], [-3.227, 0.011, 8.104], [-1.628, 2.812, 8.119], [-4.858, 2.782, 8.15], [-0.002, 5.593, 8.158], [-6.478, 0.06, 10.064], [-3.256, 0.023, 10.094], [-1.601, 2.819, 10.108], [-4.844, 2.774, 10.146], [-0.024, 5.586, 10.151], [-4.896, -0.94, 10.596], [-8.048, -0.936, 10.654], [-1.704, 4.671, 10.851], [-3.168, 1.866, 10.871], [-6.489, 1.875, 10.933], [-4.532, 1.769, 13.142], [-0.465, 4.572, 13.16], [-4.528, -1.04, 13.202], [-0.47, 1.765, 13.207], [-2.491, 0.376, 13.145], [-2.509, 3.18, 13.154], [-6.549, 0.395, 13.174], [-6.548, 3.153, 13.245], [-4.516, 0.375, 15.298], [-0.481, 3.178, 15.305], [-4.528, 3.168, 15.302], [-0.464, 0.365, 15.307], [-2.498, 4.58, 15.19], [-2.496, 1.772, 15.19], [-6.544, -1.022, 15.24], [-6.544, 1.761, 15.254], [-6.537, 3.178, 17.337], [-4.515, 1.771, 17.35], [-2.488, 0.371, 17.263], [-0.466, 4.578, 17.354], [-6.541, 0.368, 17.334], [-4.515, -1.03, 17.344], [-2.494, 3.176, 17.26], [-0.466, 1.772, 17.35], [-0.465, 0.372, 19.427], [-6.535, 1.773, 19.405], [-4.509, 0.371, 19.421], [-2.486, 4.582, 19.341], [-0.461, 3.177, 19.419], [-6.534, -1.033, 19.407], [-4.51, 3.178, 19.412], [-2.486, 1.772, 19.341], [-2.486, 0.37, 21.401], [-0.449, 4.568, 21.512], [-6.516, 0.366, 21.464], [-4.519, -1.042, 21.508], [-2.485, 3.18, 21.377], [-0.45, 1.781, 21.507], [-6.549, 3.171, 21.468], [-4.518, 1.781, 21.502]]}, "structure_relaxed_in_r2scan": {"lattice_angstrom": [[0.0, 5.61, 0.0], [-8.097, -2.805, 0.0], [2.366, 1.517, 38.26]], "species": ["Ga", "Ga", "Ga", "Ga", "Ni", "Ni", "Ni", "Ni", "Ni", "Ga", "Ga", "Ga", "Ga", "O", "O", "O", "O", "O", "Zn", "Zn", "Zn", "Zn", "Zn", "O", "O", "O", "O", "O", "Zn", "Zn", "Zn", "Zn", "Zn", "O", "O", "O", "O", "O", "Zn", "Zn", "Zn", "Zn", "Zn", "O", "O", "O", "O", "O", "Zn", "Zn", "Zn", "Zn", "Zn", "O", "O", "O", "O", "O", "Zn", "Zn", "Zn", "Zn", "Zn", "O", "O", "O", "O", "O", "Zn", "Zn", "Zn", "Zn", "Zn", "O", "O", "O", "O", "O", "Zn", "Zn", "Zn", "Zn", "Zn", "O", "O", "O", "O", "O", "Zn", "Zn", "Zn", "Zn", "Zn", "O", "O", "O", "O", "O", "Zn", "Zn", "Zn", "Zn", "Zn", "Ga", "Ga", "Ga", "Ga", "Ni", "Ni", "Ni", "Ni", "Ni", "Ni", "Ni", "Ni", "Ga", "Ga", "Ga", "Ga", "Ni", "Ga", "Ni", "Ga", "Ni", "Ga", "Ni", "Ga", "Ni", "Ga", "Ni", "Ga", "Ni", "Ga", "Ni", "Ga", "Ni", "Ga", "Ni", "Ga", "Ni", "Ga", "Ni", "Ga"], "cartesian_positions_angstrom": [[-4.854, 0.274, -14.842], [-4.854, 3.114, -14.842], [-0.835, 0.246, -14.661], [-0.774, 3.056, -14.656], [-6.884, 1.632, -14.538], [-2.822, 1.634, -14.544], [-2.784, 4.463, -14.528], [-6.925, -1.147, -14.542], [-4.851, 2.034, -12.728], [-7.12, 3.033, -12.657], [-2.586, 3.027, -12.653], [-6.362, 0.137, -12.636], [-3.35, 0.137, -12.632], [-7.985, -2.752, -10.921], [-1.726, 2.856, -10.915], [-4.855, 2.768, -10.766], [-6.542, 0.015, -10.708], [-3.169, 0.014, -10.706], [-0.11, 1.894, -10.186], [-1.502, 4.7, -10.186], [-4.856, -0.974, -10.158], [-6.442, 1.883, -10.033], [-3.27, 1.883, -10.03], [-1.588, 4.678, -8.22], [-0.028, 1.873, -8.22], [-4.857, -0.936, -8.187], [-6.483, 1.878, -8.102], [-3.231, 1.878, -8.1], [-6.489, -0.021, -7.532], [-3.224, -0.022, -7.531], [-0.012, 0.025, -7.5], [-1.604, 2.83, -7.5], [-4.857, 2.822, -7.478], [-6.48, -0.006, -5.559], [-3.236, -0.006, -5.558], [-4.858, 2.807, -5.519], [-0.005, 0.006, -5.539], [-1.614, 2.811, -5.539], [0.003, 1.874, -4.895], [-4.858, -0.927, -4.899], [-6.482, 1.864, -4.904], [-1.622, 4.679, -4.895], [-3.234, 1.864, -4.905], [0.0, 1.87, -2.929], [-4.858, -0.935, -2.929], [-6.478, 1.87, -2.929], [-1.619, 4.675, -2.929], [-3.239, 1.87, -2.929], [-6.478, 0.0, -2.296], [-3.239, 0.0, -2.296], [-4.858, 2.805, -2.296], [0.0, 0.0, -2.296], [-1.619, 2.805, -2.296], [-6.478, 0.0, -0.316], [-3.239, 0.0, -0.316], [-4.858, 2.805, -0.316], [0.0, 0.0, -0.316], [-1.619, 2.805, -0.316], [0.0, 1.87, 0.316], [-4.858, -0.935, 0.316], [-6.478, 1.87, 0.316], [-1.619, 4.675, 0.316], [-3.239, 1.87, 0.316], [0.0, 1.87, 2.296], [-4.858, -0.935, 2.296], [-6.478, 1.87, 2.296], [-1.619, 4.675, 2.296], [-3.239, 1.87, 2.296], [-6.478, 0.0, 2.929], [-3.239, 0.0, 2.929], [-4.858, 2.805, 2.929], [0.0, 0.0, 2.929], [-1.619, 2.805, 2.929], [-6.478, -0.002, 4.906], [-3.243, -0.002, 4.901], [-4.858, 2.808, 4.895], [-0.002, 0.003, 4.894], [-1.616, 2.804, 4.899], [-0.003, 1.865, 5.545], [-4.858, -0.939, 5.546], [-6.479, 1.877, 5.522], [-1.618, 4.675, 5.529], [-3.24, 1.872, 5.526], [-6.481, 1.888, 7.486], [-3.243, 1.876, 7.49], [-1.615, 4.676, 7.493], [-0.007, 1.857, 7.517], [-4.857, -0.947, 7.52], [-6.483, 0.023, 8.092], [-3.227, 0.011, 8.12], [-1.631, 2.812, 8.136], [-4.86, 2.78, 8.17], [-0.002, 5.59, 8.176], [-6.478, 0.054, 10.062], [-3.256, 0.022, 10.084], [-1.603, 2.817, 10.099], [-4.848, 2.771, 10.139], [-0.021, 5.58, 10.143], [-4.893, -0.939, 10.629], [-8.05, -0.938, 10.674], [-1.711, 4.671, 10.877], [-3.162, 1.866, 10.892], [-6.489, 1.874, 10.958], [-4.53, 1.765, 13.146], [-0.463, 4.572, 13.163], [-4.533, -1.041, 13.211], [-0.465, 1.764, 13.214], [-2.491, 0.369, 13.132], [-2.506, 3.177, 13.142], [-6.548, 0.392, 13.188], [-6.545, 3.141, 13.266], [-4.511, 0.378, 15.292], [-0.486, 3.178, 15.295], [-4.525, 3.156, 15.293], [-0.46, 0.361, 15.306], [-2.501, 4.581, 15.19], [-2.491, 1.765, 15.182], [-6.543, -1.023, 15.262], [-6.545, 1.755, 15.28], [-6.541, 3.178, 17.393], [-4.521, 1.768, 17.345], [-2.487, 0.373, 17.29], [-0.467, 4.575, 17.347], [-6.544, 0.366, 17.399], [-4.519, -1.031, 17.332], [-2.502, 3.173, 17.266], [-0.468, 1.772, 17.342], [-0.47, 0.366, 19.425], [-6.538, 1.77, 19.438], [-4.508, 0.366, 19.418], [-2.491, 4.571, 19.344], [-0.458, 3.179, 19.415], [-6.54, -1.033, 19.438], [-4.524, 3.181, 19.41], [-2.49, 1.779, 19.341], [-2.494, 0.366, 21.36], [-0.458, 4.574, 21.541], [-6.53, 0.364, 21.487], [-4.52, -1.041, 21.537], [-2.483, 3.169, 21.362], [-0.454, 1.773, 21.524], [-6.545, 3.168, 21.475], [-4.523, 1.776, 21.521]]}}, {"contact_face": "(210)", "contact_strains_percent": [0.7, -2.5], "area_angstrom2": 36.3, "formula": "Ga20Ni18O36Zn36", "electron_barrier_eV": 0.37, "hole_barrier_eV": 2.13, "interface_energy_J_per_m2": 1.28, "rough_electron_barrier_at_the_opposite_face_eV": 0.35, "k_mesh": [6, 4, 1], "largest_force_eV_per_angstrom": 0.109, "relaxation_settled": true, "thickest_mixed_layer_angstrom": 0.0, "contact_atoms": 38, "contact_atoms_over_3.6_angstrom_from_the_semiconductors": 26, "structure_from_the_learned_potential": {"lattice_angstrom": [[0.0, 5.61, 0.0], [-6.478, 0.0, 0.0], [-0.967, -2.387, 37.015]], "species": ["Ni", "Ni", "Ga", "Ga", "Ni", "Ni", "Ga", "Ni", "Ni", "Ga", "Ga", "Ga", "O", "O", "O", "O", "Zn", "Zn", "Zn", "Zn", "O", "O", "O", "O", "Zn", "Zn", "Zn", "Zn", "O", "O", "O", "O", "Zn", "Zn", "Zn", "Zn", "O", "O", "O", "O", "Zn", "Zn", "Zn", "Zn", "O", "O", "O", "O", "Zn", "Zn", "Zn", "Zn", "O", "O", "O", "O", "Zn", "Zn", "Zn", "Zn", "O", "O", "O", "O", "Zn", "Zn", "Zn", "Zn", "Zn", "Zn", "O", "O", "O", "O", "Zn", "Zn", "Zn", "Zn", "O", "O", "O", "O", "Zn", "Zn", "Ga", "Ga", "Ni", "Ni", "Ga", "Ga", "Ni", "Ni", "Ga", "Ga", "Ni", "Ni", "Ga", "Ga", "Ni", "Ni", "Ga", "Ga", "Ni", "Ni", "Ga", "Ga", "Ni", "Ni", "Ga", "Ga"], "cartesian_positions_angstrom": [[-2.55, 4.302, -15.897], [-2.551, 1.441, -15.895], [-4.573, 0.064, -15.317], [-4.501, 2.874, -15.306], [-6.473, 4.19, -14.216], [-6.461, 1.542, -14.228], [-1.832, 0.068, -13.757], [-3.738, 4.302, -13.544], [-3.747, 1.44, -13.545], [-1.803, 2.848, -12.946], [-5.561, 0.073, -12.552], [-5.277, 2.882, -12.516], [-1.637, 2.81, -10.939], [-6.352, 5.621, -10.798], [-4.997, 2.821, -10.638], [-3.221, 5.61, -10.65], [-3.266, 1.86, -10.199], [-1.594, 4.689, -10.235], [-0.147, 1.838, -10.052], [-4.752, 4.684, -9.976], [-3.243, 1.898, -8.204], [-1.585, 4.669, -8.231], [-0.036, 1.855, -8.124], [-4.851, 4.668, -8.05], [-3.189, 0.022, -7.547], [-4.866, 2.772, -7.496], [-1.652, 2.834, -7.506], [-0.015, 5.591, -7.476], [-3.226, 0.006, -5.569], [-4.861, 2.798, -5.532], [-0.002, 0.001, -5.52], [-1.627, 2.812, -5.546], [-4.844, 4.677, -4.91], [-0.009, 1.875, -4.897], [-1.625, 4.677, -4.893], [-3.24, 1.864, -4.898], [-4.858, 4.675, -2.929], [0.0, 1.87, -2.929], [-1.619, 4.675, -2.929], [-3.239, 1.87, -2.929], [-3.239, 0.0, -2.296], [-4.858, 2.805, -2.296], [0.0, 0.0, -2.296], [-1.619, 2.805, -2.296], [-3.239, 0.0, -0.316], [-4.858, 2.805, -0.316], [0.0, 0.0, -0.316], [-1.619, 2.805, -0.316], [-4.858, 4.675, 0.316], [0.0, 1.87, 0.316], [-1.619, 4.675, 0.316], [-3.239, 1.87, 0.316], [-4.858, 4.675, 2.296], [0.0, 1.87, 2.296], [-1.619, 4.675, 2.296], [-3.239, 1.87, 2.296], [-3.239, 0.0, 2.929], [-4.858, 2.805, 2.929], [0.0, 0.0, 2.929], [-1.619, 2.805, 2.929], [-3.238, -0.0, 4.916], [-4.858, 2.801, 4.916], [-0.006, -0.006, 4.91], [-1.626, 2.805, 4.909], [-4.861, 4.676, 5.523], [-0.009, 1.866, 5.51], [-1.621, 4.667, 5.536], [-3.238, 1.867, 5.534], [-3.236, -0.014, 8.115], [-4.879, 2.795, 8.078], [-1.619, 4.655, 7.529], [-6.499, 1.862, 7.495], [-4.865, 4.683, 7.515], [-3.234, 1.864, 7.528], [-0.01, 0.006, 8.122], [-1.614, 2.792, 8.157], [-4.913, 4.658, 10.725], [-3.262, 1.879, 10.732], [-0.028, 5.636, 10.119], [-1.615, 2.793, 10.167], [-4.908, 2.79, 10.048], [-3.223, 5.593, 10.124], [-0.001, 1.872, 10.919], [-1.598, 4.663, 10.781], [-4.207, 3.244, 12.85], [-4.247, 0.529, 12.884], [-6.164, 4.664, 13.253], [-6.215, 1.891, 13.432], [-1.669, 3.299, 13.749], [-1.669, 0.474, 13.728], [-3.557, 1.891, 14.861], [-3.513, 4.704, 14.8], [-5.542, 3.309, 15.298], [-5.551, 0.463, 15.3], [-1.037, 1.883, 15.84], [-1.029, 4.693, 15.857], [-2.88, 3.298, 16.726], [-2.879, 0.48, 16.73], [-4.867, 1.885, 17.269], [-4.878, 4.692, 17.251], [-0.362, 3.286, 17.834], [-0.362, 0.486, 17.839], [-2.213, 1.885, 18.728], [-2.211, 4.694, 18.732], [-4.199, 3.291, 19.2], [-4.191, 0.481, 19.214], [-6.173, 1.88, 19.767], [-6.176, 4.697, 19.771], [-1.542, 3.287, 20.703], [-1.578, 0.485, 20.731]]}, "structure_relaxed_in_r2scan": {"lattice_angstrom": [[0.0, 5.61, 0.0], [-6.478, 0.0, 0.0], [-0.864, -2.372, 37.024]], "species": ["Ni", "Ni", "Ga", "Ga", "Ni", "Ni", "Ga", "Ni", "Ni", "Ga", "Ga", "Ga", "O", "O", "O", "O", "Zn", "Zn", "Zn", "Zn", "O", "O", "O", "O", "Zn", "Zn", "Zn", "Zn", "O", "O", "O", "O", "Zn", "Zn", "Zn", "Zn", "O", "O", "O", "O", "Zn", "Zn", "Zn", "Zn", "O", "O", "O", "O", "Zn", "Zn", "Zn", "Zn", "O", "O", "O", "O", "Zn", "Zn", "Zn", "Zn", "O", "O", "O", "O", "Zn", "Zn", "Zn", "Zn", "Zn", "Zn", "O", "O", "O", "O", "Zn", "Zn", "Zn", "Zn", "O", "O", "O", "O", "Zn", "Zn", "Ga", "Ga", "Ni", "Ni", "Ga", "Ga", "Ni", "Ni", "Ga", "Ga", "Ni", "Ni", "Ga", "Ga", "Ni", "Ni", "Ga", "Ga", "Ni", "Ni", "Ga", "Ga", "Ni", "Ni", "Ga", "Ga"], "cartesian_positions_angstrom": [[-2.676, 4.307, -15.941], [-2.644, 1.436, -15.931], [-4.661, 0.068, -15.334], [-4.591, 2.871, -15.345], [-6.487, 4.187, -14.192], [-6.457, 1.54, -14.233], [-1.832, 0.075, -13.784], [-3.723, 4.299, -13.563], [-3.727, 1.45, -13.59], [-1.798, 2.835, -12.908], [-5.527, 0.074, -12.557], [-5.264, 2.872, -12.526], [-1.638, 2.808, -10.903], [-6.338, 5.618, -10.794], [-5.011, 2.82, -10.636], [-3.204, 5.61, -10.529], [-3.281, 1.872, -10.213], [-1.572, 4.687, -10.232], [-0.145, 1.828, -10.046], [-4.757, 4.671, -9.968], [-3.246, 1.91, -8.187], [-1.564, 4.663, -8.204], [-0.036, 1.852, -8.108], [-4.85, 4.665, -8.027], [-3.179, 0.024, -7.585], [-4.868, 2.772, -7.495], [-1.652, 2.831, -7.506], [-0.004, 5.592, -7.468], [-3.22, 0.005, -5.575], [-4.86, 2.796, -5.518], [0.002, -0.001, -5.5], [-1.626, 2.81, -5.532], [-4.834, 4.679, -4.922], [-0.008, 1.876, -4.903], [-1.625, 4.678, -4.902], [-3.238, 1.858, -4.908], [-4.858, 4.675, -2.929], [0.0, 1.87, -2.929], [-1.619, 4.675, -2.929], [-3.239, 1.87, -2.929], [-3.239, 0.0, -2.296], [-4.858, 2.805, -2.296], [0.0, 0.0, -2.296], [-1.619, 2.805, -2.296], [-3.239, 0.0, -0.316], [-4.858, 2.805, -0.316], [0.0, 0.0, -0.316], [-1.619, 2.805, -0.316], [-4.858, 4.675, 0.316], [0.0, 1.87, 0.316], [-1.619, 4.675, 0.316], [-3.239, 1.87, 0.316], [-4.858, 4.675, 2.296], [0.0, 1.87, 2.296], [-1.619, 4.675, 2.296], [-3.239, 1.87, 2.296], [-3.239, 0.0, 2.929], [-4.858, 2.805, 2.929], [0.0, 0.0, 2.929], [-1.619, 2.805, 2.929], [-3.232, -0.009, 4.905], [-4.854, 2.794, 4.91], [-0.001, -0.015, 4.904], [-1.624, 2.797, 4.9], [-4.853, 4.67, 5.535], [-0.007, 1.86, 5.524], [-1.619, 4.66, 5.548], [-3.232, 1.857, 5.549], [-3.221, -0.026, 8.168], [-4.868, 2.783, 8.093], [-1.613, 4.64, 7.524], [-6.496, 1.851, 7.493], [-4.847, 4.674, 7.51], [-3.224, 1.844, 7.526], [0.0, -0.01, 8.136], [-1.612, 2.78, 8.193], [-4.881, 4.637, 10.76], [-3.262, 1.859, 10.794], [0.004, 5.608, 10.106], [-1.615, 2.768, 10.183], [-4.897, 2.781, 10.04], [-3.181, 5.558, 10.155], [0.017, 1.847, 10.889], [-1.548, 4.639, 10.846], [-4.277, 3.232, 12.887], [-4.342, 0.586, 12.899], [-6.26, 4.684, 13.141], [-6.328, 1.914, 13.409], [-1.729, 3.331, 13.828], [-1.714, 0.485, 13.83], [-3.574, 1.9, 14.877], [-3.521, 4.734, 14.785], [-5.555, 3.329, 15.257], [-5.572, 0.484, 15.264], [-1.021, 1.911, 15.866], [-0.992, 4.707, 15.91], [-2.881, 3.324, 16.724], [-2.869, 0.492, 16.736], [-4.873, 1.899, 17.224], [-4.889, 4.718, 17.199], [-0.367, 3.296, 17.842], [-0.372, 0.513, 17.854], [-2.206, 1.903, 18.77], [-2.218, 4.705, 18.785], [-4.207, 3.316, 19.157], [-4.195, 0.493, 19.178], [-6.129, 1.904, 19.739], [-6.18, 4.712, 19.739], [-1.517, 3.29, 20.726], [-1.553, 0.513, 20.766]]}}], "notes_on_the_results": {"notes": ["at electron barriers under 0.37 eV the Fermi level is inside r²SCAN's own conduction band, whose electrons may hold the barrier up", "the search could add or remove atoms at the chemical potentials given, as if from a reservoir, and the interface energy includes what that gained; had the two crystals been their only source, with pure elements left over, the same cells would give 1.31 J/m², or less if those elements reacted in turn"]}, "run_times": ["structure search with the learned potential PET-MAD, 4 runs (110 to 199 atoms): 551 to 845 s each on 16 vCPUs (AMD EPYC).", "r²SCAN relaxation in our DFT code, 3 runs (110 to 199 atoms): 107 to 502 s each on 16 vCPUs (AMD EPYC, Intel Xeon).", "r²SCAN single point in our DFT code (199 atoms): 1,325 s on 16 vCPUs (AMD EPYC).", "r²SCAN single point in our DFT code, 2 runs (110 to 143 atoms): 126 to 320 s each on 16 vCPUs (AMD EPYC)."]}